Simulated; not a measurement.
{"formula": "CsLu7Se11", "space_group": "Cmce", "property": "the gap and the moments in a hybrid functional", "method": {"name": "a hybrid functional, starting from the crystal as relaxed in r²SCAN+rVV10", "program": "dft", "settings": {"hybrid": "r2SCAN0"}, "run_in": "r²SCAN0", "as_run": ["The DFT code calculated the crystal as relaxed in r²SCAN+rVV10, with no atom moved, in r²SCAN0, which has 25% exact exchange at every range, with the rest of exchange and correlation from r²SCAN."], "in_general": "Bands and any moments are made self-consistent in the hybrid from the ground state's magnetic order, with atoms held and without spin–orbit coupling. The less a crystal screens, the more exact exchange it needs. In our tests against 125 nonmagnetic solids' measured gaps, HSE06 was mostly nearer where PBE0 gave under 5 eV, which averaged 0.5 too wide. PBE0 was nearer above. Beyond 6.5 eV both fell short. The DFT code gives the levels and the moments, and our own scripts find the band edges among them."}, "notes": ["The DFT code calculated the crystal as relaxed in r²SCAN+rVV10, with no atom moved, in r²SCAN0, which has 25% exact exchange at every range, with the rest of exchange and correlation from r²SCAN."], "structure": {"cell": {"a": 15.807, "b": 13.809, "c": 19.452}, "sites": [["Cs", "8f", 0, 0.0863, 0.094], ["Lu", "8c", 0.25, 0.25, 0], ["Lu", "8d", 0.375, 0, 0], ["Lu", "8f", 0, 0.0945, 0.675], ["Lu", "16g", 0.1266, 0.1741, 0.3284], ["Lu", "16g", 0.2458, 0.0817, 0.8404], ["Se", "8e", 0.25, 0.2597, 0.25], ["Se", "8f", 0, 0.0763, 0.4111], ["Se", "8f", 0, 0.2382, 0.2463], ["Se", "16g", 0.1243, 0.1639, 0.582], ["Se", "16g", 0.1261, 0.1702, 0.9174], ["Se", "16g", 0.1286, 0.0012, 0.7469], ["Se", "16g", 0.2471, 0.0858, 0.4171]], "relaxed_in": "r²SCAN+rVV10", "starting_structure": "a measured one from the Crystallography Open Database"}, "values": {"band_gap_by_r²SCAN0_in_eV": 3.18}, "notes_on_the_results": {"notes": ["Band gap (r²SCAN0): 3.18 eV, indirect, from Γ to the zone-boundary point k = (1, 0, 0). The least direct gap is 3.30 eV, at the zone-boundary point k = (1, 0, 0). r²SCAN+rVV10's own gap is 1.77 eV, and its least direct gap is 1.89 eV. Here k is in the reciprocal axes of the conventional cell."]}, "run_times": {"this_calculation": ["r²SCAN0 single point (76 atoms, 4 k-points): 4.1 min on 32 vCPUs (Intel Xeon)."]}}